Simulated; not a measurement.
{"formula": "NdNiC2", "space_group": "Amm2", "property": "orbital make-up of the electronic states", "method": {"name": "r²SCAN, with Löwdin's projections of the states", "program": "our DFT code", "known_error": "In our tests on 61 crystals, our DFT code and VASP agreed within 0.05 eV on a centre and 1 point on a share nine times in ten, but another choice of orbitals often changes a share by 10 to 60% of itself, and typically moves a centre by 0.1 eV, or by 0.3 for an early metal's d and 0.7 for a metal's p."}, "notes": ["Our DFT code projects the states on free atoms' orbitals, made orthogonal by Löwdin's method, and our own script averages over energy, so counts and shares are approximate.", "A shell's centre is the mean energy of the middle 80% of its filled states, over all its element's atoms, and its marks are the means around their 10% and 90% points. Its count includes its share of the bonds, so a formally empty shell has one too.", "Energies are from the Fermi level, and states are counted down to −12 eV, or −17 for Nd 5d and C 2p. A shell may have gaps between its marks, so its centre is a mean and needn't be a level. Weight in a distant band can pull a mark far out, and the centre too.", "Densities of states are of both spins, and are converged to about 5%, except beside narrow peaks and in dips. Those at the Fermi level are averaged over about 0.1 eV, so beside a steep edge they take in its tail.", "The rest of the states lies in shells that aren't named, such as most elements' outer s, or in no orbital, as between the atoms. Most metals' empty p shells aren't projected on, so their neighbours' counts and shares take in part of that weight.", "The d shell of Nd is wide enough to take in part of the neighbours' states, so its weight in the filled states and at the Fermi level can be too high.", "The remaining notes are on the crystal's structure and ground state.", "Nd is calculated as trivalent, with its 4f electrons held in the core, so their moment and levels are left out. Its PAW file is pslibrary's, regenerated with an added f projector that was set by agreement with VASP."], "structure": {"cell": {"a": 3.856, "b": 4.51, "c": 6.084}, "sites": [["Nd", "2a", 0, 0, 0], ["Ni", "2b", 0.5, 0, 0.3886], ["C", "4e", 0.5, 0.1506, 0.6981]], "relaxed_in": "r²SCAN", "starting_structure": "a calculated one from the Materials Project"}, "values": {"filled_shells": {"Nd 5d": {"electrons_per_atom": 2.1, "centre_eV": -3.58, "lower_mark_eV": -9.6, "upper_mark_eV": -0.3}, "Ni 3d": {"electrons_per_atom": 8.7, "centre_eV": -2.65, "lower_mark_eV": -5.0, "upper_mark_eV": -1.5}, "C 2p": {"electrons_per_atom": 3.2, "centre_eV": -5.37, "lower_mark_eV": -10.2, "upper_mark_eV": -1.9}}, "states_at_the_fermi_level_per_eV_per_atom": 0.38, "mean_states_per_eV_per_atom_in_ranges_from_the_fermi_level": {"−1.5 to 0 eV": 0.33, "−0.3 to 0 eV": 0.35, "0 to 0.3 eV": 0.38, "0 to 1.5 eV": 0.33}, "shares_at_the_fermi_level_percent": {"Nd 5d": 45, "Ni 3d": 24, "C 2p": 23, "the rest": 8}, "states_at_the_fermi_level_per_eV_per_atom_of_its_element": {"Nd 5d": 0.69, "Ni 3d": 0.37, "C 2p": 0.18}}, "ground_state": {"method": "r²SCAN", "program": "our DFT code", "energy_above_hull_meV_per_atom": 0, "magnetic_order_without_4f_moments": "none"}, "notes_on_the_results": {"notes": ["Within 1.5 eV of the Fermi level the density of states, per eV and atom and averaged over about 0.1 eV, is highest (0.79) at the lower end of that range. Within 1.5 eV of the Fermi level it is lowest (0.17) at −1.00 eV."]}, "run_times": {"this_property": ["Our DFT code, r²SCAN single point with density of states (4 atoms, 900 k-points, 5,508-point k-mesh for the density of states): 39 s on 4 vCPUs (AMD EPYC)."]}}